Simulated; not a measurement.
{"formula": "Ni2PtCu", "space_group": "I-4m2", "property": "optical response and colour of a metal", "method": {"name": "r²SCAN", "program": "dft", "known_error": "In our tests on 21 metals, its reflectance near 633 nm missed the measured one by 4 percentage points in the median, but by 19 to 28 in copper, TiN and AuAl₂, and in an earlier test by 38 in VN."}, "notes": ["The spectrum is that of independent particles, without local fields or spin–orbit coupling. The free electrons' damping isn't calculated, but taken as 0.1 eV. The transitions between bands are smeared by 0.1 eV, and their lifetimes, which would smooth peaks and dips, are left out.", "A reflectance is a flat surface's at normal incidence, and the colour is that of its mirror reflection in daylight. They and ε are means over polarisations. The film is free-standing and has that mean ε, and the sunlight is AM1.5G. The sphere is far smaller than the wavelength, and a value for a range is a mean over photon energy.", "r²SCAN puts the filled d bands of Cu too high, so any transitions from them begin too low, in a true metal by some tenths of an eV. These are the figures of the magnetic order that is given, and can change much with that order. The plasma energy and colour can be far off if the moments are false.", "The lowest plasmon is taken as the first energy at which ε₁ rises through zero with an ε₂ under 2, or under 5 if that zero is sharp.", "The remaining notes are on the crystal's structure and ground state.", "r²SCAN can give a metal moments that are too large, or that the real one lacks, and can choose the wrong order."], "structure": {"cell": {"a": 3.667, "c": 7.189}, "sites": [["Ni", "2a", 0, 0, 0], ["Ni", "2c", 0, 0.5, 0.25], ["Pt", "2b", 0, 0, 0.5], ["Cu", "2d", 0, 0.5, 0.75]], "relaxed_in": "r²SCAN", "starting_structure": "a calculated one from the Alexandria database"}, "values": {"unscreened_plasma_energy_of_free_electrons_eV": 5.62, "least_unscreened_plasma_energy_over_polarisations_eV": 5.27, "polarisation_of_plasmon_and_onset": "none, as they are those of the mean ε", "lowest_plasmon_eV": null, "interband_onset_eV": null, "reflectance_percent": {"450 nm": 62, "550 nm": 67, "633 nm": 69, "650 nm": 69}, "permittivity_at_633_nm": {"ε1": -13, "ε2": 22}, "interband_ε2": {"0.5 eV": 116, "0.75 eV": 66, "1 eV": 56, "1.25 eV": 37, "1.5 eV": 29, "2 eV": 21, "3 eV": 11, "5 eV": 5.2}, "plasmonic_quality_−ε1/ε2_at_633_nm": 0.61, "colour_CIELAB": {"L*": 85, "a*": 0, "b*": 4, "C*": 4}, "sunlight_absorbed_by_an_opaque_piece_percent": 29, "daylight_through_a_10_nm_film_percent": 21, "width_of_hyperbolic_range_eV": 0.0, "absorption_of_a_small_sphere_in_water_um2_per_um3": {"400 to 700 nm": 15, "700 to 1350 nm": 3.3}, "mean_interband_ε2_from_800_to_2500_nm": 56}, "ground_state": {"method": "r²SCAN", "program": "dft", "energy_above_hull_meV_per_atom": 33, "magnetic_order": "ferromagnetic"}, "notes_on_the_results": {"notes": ["The free electrons' plasma energy is 5.62 eV (5.8 across c and 5.3 along c). The mean ε₁ first rises through zero at 7.61 eV, but with an ε₂ of 3.4 that is too damped to count as a plasmon. With such a loss a zero counts only if its width is under a fifth of its energy, and this one's width is more than that energy. The mean ε has no plasmon up to 24 eV.", "The mean ε₂ of the transitions between bands is already over 1 at 0.3 eV, the lowest energy that is looked at, so no onset is given.", "The absorption of a small sphere of it in water has no strong, clear peak between 0.5 and 5 eV, but rises to 96 μm² per μm³ by 5 eV. The sphere's plasmon needs ε₁ near −3.5 and a small ε₂.", "From 7.52 eV to 7.86 eV, ε₁ is negative for one polarisation and positive for another. But to count as hyperbolic it has to be larger in size than ε₂ in both, and no such range is 0.05 eV wide. Within that stretch it comes nearest at 7.57 eV, where ε is −0.11 + 3.5i across c and 0.10 + 3.3i along c."]}, "run_times": {"this_property": ["r²SCAN single point with independent-particle optics (4 atoms, 4,500 k-points, 2,250-point k-mesh for the optics, 71 bands, k·p interpolation between the k-points, spin-polarised): 3.4 min on 4 vCPUs (AMD EPYC)."]}}